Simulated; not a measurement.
{"formula": "GePSe", "space_group": "Pnna", "property": "refractive index and optical absorption", "method": {"name": "r²SCAN+rVV10 by independent particles, moved to HSE06's gap, without excitons, local fields, phonons or spin–orbit coupling", "program": "dft", "known_error": "In our tests on 54 crystals with direct gaps over 1.2 eV, it missed the refractive index measured below the gap by 3% on average, while Abbe numbers were about a quarter too high, and absorption near the edge was often only half the measured."}, "notes": ["Local fields would lower the index and the absorption most for light polarised perpendicular to its layers. In our tests on four layered semiconductors, that index less the one within the layers was 0.2 to 0.6 too high, so a large birefringence may be half the real one, and a small one many times too small or of the wrong sign.", "The onsets share the error of HSE06's gap. In our tests on 150 semiconductors to which it gave 1 to 4 eV, HSE06 missed the measured gap by 0.3 eV on average, and was up to about 1 eV too narrow in ionic ones.", "Coordinates of k are in the reciprocal axes of the conventional cell.", "The remaining notes are on the crystal's structure and ground state.", "The gap in r²SCAN+rVV10 is typically 20 to 30% too narrow, by our tests."], "values": {"refractive_index_at_long_wavelengths": 2.87, "electronic_permittivity": 8.22, "refractive_index_at_589_nm": 3.17, "refractive_index_at_589_nm_by_polarisation": {"along a": 3.2, "along b": 3.25, "along c": 3.06}, "birefringence_at_long_wavelengths": 0.15, "birefringence_at_589_nm": 0.193, "abbe_number": null, "onset_of_direct_absorption_at_1_per_μm_eV": 2.49, "onset_above_band_gap_eV": 0.28, "onset_of_direct_absorption_at_10_per_μm_eV": 2.87, "direct_absorption_at_589_nm_per_μm": 0, "efficiency_of_an_ideal_solar_cell_0.5_μm_thick_by_direct_absorption_percent": 11.2}, "structure": {"cell": {"a": 4.96, "b": 9.888, "c": 11.934}, "sites": [["Ge", "4c", 0.25, 0, 0.229], ["Ge", "4d", 0.7133, 0.25, 0.25], ["P", "8e", 0.0863, 0.5764, 0.856], ["Se", "8e", 0.0733, 0.6644, 0.393]], "relaxed_in": "r²SCAN+rVV10", "starting_structure": "a guess, made by putting other elements into another crystal's structure, and relaxing or resizing it with learned potentials"}, "ground_state": {"method": "r²SCAN+rVV10", "program": "dft", "energy_above_hull_meV_per_atom": 0, "magnetic_order": "none"}, "notes_on_the_results": {"notes": ["Every transition is moved up by 0.56 eV, which makes the least direct gap 2.41 eV, as in HSE06. The band gap in HSE06 is 2.21 eV, and without phonons nothing is absorbed between the two.", "The transition across r²SCAN+rVV10's least direct gap, at a point near k = (0.28, 0, 0), is weak: its Kane energy 2|p|²/m is 0.05 eV, as a mean over polarisations (0.00 along a, 0.14 along b and 0.00 along c). The first transition at that point whose mean Kane energy is 1 eV or more lies 0.73 eV higher.", "The polarisations' onsets lie close together: their spread, from where one reaches 1 per μm to where all do, is 0.05 eV.", "Up to 9 eV, the mean ε₂, smoothed by 0.1 eV, has a peak of 13 at 5.5 eV.", "The mean index rises by 0.3761 from 656 to 486 nm, for an Abbe number of 5.8, which doesn't count, since the crystal absorbs at or near those wavelengths.", "Sunlight (AM1.5G) offers 10.4 mA/cm² above the band gap of 2.21 eV, of which a film 500 nm thick on a mirror, with no reflection at its front, absorbs 6.4 by direct transitions. With only the radiative loss of a perfect absorber with that gap, a film's efficiency would be 11.2%."]}, "run_times": {"this_property": ["HSE06 single point with band energies (24 atoms, 20 k-points, bands at 8 k-points): 30 s on 32 vCPUs (AMD EPYC).", "r²SCAN+rVV10 single point with independent-particle optics (24 atoms, 36 k-points, 18-point k-mesh for the optics, 247 bands, k·p interpolation between the k-points): 2.1 min on 4 vCPUs (AMD EPYC).", "r²SCAN+rVV10 single point with independent-particle optics (24 atoms, 36 k-points, 1 k-point for the optics, 42 empty bands): 29 s on 16 vCPUs (AMD EPYC).", "Together these used 32 vCPU-minutes."]}}